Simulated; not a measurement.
{"formula": "NaAuI2", "space_group": "R-3m", "property": "refractive index and optical absorption", "method": {"name": "r²SCAN with spin–orbit coupling, by independent particles, with the shift that would give HSE06's gap without the coupling, and without excitons, local fields or phonons", "program": "dft", "known_error": "In our tests it missed 15 measured gaps of compounds of Tl, Pb or Bi by 0.4 eV on average, mostly too low, and eight refractive indices were 4% too high."}, "notes": ["Each transition is smeared by 0.1 eV, which limits how well an onset is placed.", "The onsets share the error of HSE06's gap. In our tests on 150 semiconductors to which it gave 1 to 4 eV, HSE06 missed the measured gap by 0.3 eV on average, and was up to about 1 eV too narrow in ionic ones.", "The remaining notes are on the crystal's structure and ground state.", "In our tests on compounds of Rh, Ir, Pd, Pt or Au with oxygen or a halogen, the gap in r²SCAN+rVV10 was typically 30 to 50% narrower than HSE06's, which may itself be too wide.", "With spin–orbit coupling a gap in r²SCAN+rVV10 is usually too narrow, so it needn't be nearer the real one than the gap without."], "values": {"refractive_index_at_long_wavelengths": 1.91, "electronic_permittivity": 3.67, "refractive_index_at_589_nm": 1.98, "refractive_index_at_589_nm_by_polarisation": {"across c": 1.82, "along c": 2.26}, "birefringence_at_long_wavelengths": 0.391, "birefringence_at_589_nm": 0.446, "abbe_number": 20, "onset_of_direct_absorption_at_1_per_μm_eV": 3.94, "onset_above_band_gap_eV": 0.83, "onset_of_direct_absorption_at_10_per_μm_eV": 4.56, "direct_absorption_at_589_nm_per_μm": 0, "efficiency_of_an_ideal_solar_cell_0.5_μm_thick_by_direct_absorption_percent": 0.4}, "structure": {"cell": {"a": 4.64, "c": 25.217}, "sites": [["Na", "3a", 0, 0, 0], ["Au", "3b", 0, 0, 0.5], ["I", "6c", 0, 0, 0.3988]], "relaxed_in": "r²SCAN+rVV10", "starting_structure": "a calculated one from the Alexandria database"}, "ground_state": {"method": "r²SCAN+rVV10", "program": "dft", "energy_above_hull_meV_per_atom": 126, "magnetic_order": "none"}, "notes_on_the_results": {"notes": ["Every transition is moved up by 0.69 eV, which without the coupling would make the least direct gap 3.79 eV, as in HSE06. The coupling narrows r²SCAN's least direct gap by 0.37 eV, to 2.74 eV, which the shift makes 3.42 eV. It narrows r²SCAN's band gap by 0.37 eV, and the same change turns the 3.49 eV in HSE06 into 3.11 eV.", "Direct absorption that is under 1 per μm, but can still matter in a thick piece, begins at the least direct gap of 3.42 eV.", "The polarisations' onsets lie close together: their spread, from where one reaches 1 per μm to where all do, is 0.04 eV.", "Up to 10 eV, the mean ε₂, smoothed by 0.1 eV, has peaks of 5.4 at 6.4 eV and 5.9 at 7.4 eV.", "Sunlight (AM1.5G) offers 1.3 mA/cm² above the band gap of 3.11 eV, of which a film 500 nm thick on a mirror, with no reflection at its front, absorbs 0.2 by direct transitions. With only the radiative loss of a perfect absorber with that gap, a film's efficiency would be 0.4%. With so indirect a gap a real film also absorbs with a phonon's help, as silicon does, and could be far more efficient.", "Without the coupling, by the same functional and shift, absorption would reach 1 per μm at 4.10 eV, which is 0.61 eV above its band gap of 3.49 eV; the index at 589 nm would be 1.97; the Abbe number would be 20.9; a film's efficiency would be 0.1%."]}, "run_times": {"this_property": ["r²SCAN single point, 2 runs (4 atoms): 6 s (64 k-points) and 9 s (256 k-points) on 4 vCPUs (Intel Xeon).", "r²SCAN single point with band energies, 2 runs (4 atoms, 64 k-points): 7 s (bands at 6 k-points) and 11 s (bands at 48 k-points) on 4 vCPUs (Intel Xeon).", "HSE06 single point with band energies (4 atoms, 64 k-points, bands at 1 k-point): 10 s on 16 vCPUs (Intel Xeon).", "r²SCAN+SOC single point with band energies (4 atoms, 64 k-points, with a search for the band edges over many further k-points): 4 s on 16 vCPUs (AMD EPYC).", "r²SCAN+SOC single point with independent-particle optics (4 atoms, 108 k-points, 13,500-point k-mesh for the optics, 116 bands): 6.8 min on 16 vCPUs (Intel Xeon).", "r²SCAN single point with independent-particle optics (4 atoms, 108 k-points, 13,500-point k-mesh for the optics, 58 bands): 54 s on 16 vCPUs (Intel Xeon).", "r²SCAN single point with independent-particle optics (4 atoms, 108 k-points, 58 bands, k·p interpolation between the k-points): 32 s on 4 vCPUs (Intel Xeon).", "Together these used 2.2 vCPU-hours."]}}